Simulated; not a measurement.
{"formula": "KDy(CO3)2", "space_group": "C2/c", "property": "Bader charges", "method": {"name": "r²SCAN, with Bader's analysis of the density", "program": "our DFT code", "known_error": "In our tests on ten compounds of lanthanides with 4f in the core, our DFT code's charge on the lanthanide was 0.03 to 0.08 e higher than VASP's, and no other element's differed by more."}, "notes": ["A Bader charge is not an oxidation state: in a salt it's usually smaller, and in an alloy it also counts how the atoms share the space.", "Our own script averages the atoms' charges, and gives any maximum of the density on a bond between two like atoms of a non-metal or metalloid to those atoms.", "The remaining notes are on the crystal's structure and ground state.", "Dy is calculated as trivalent, with its 4f electrons held in the core, so their moment and levels are left out. Its PAW file is pslibrary's, regenerated with an added f projector that was set by agreement with VASP.", "The gap in r²SCAN is usually too narrow, but the 4f levels that are left out, above all Pr's and Tb's, can really lie inside a wide gap, and make the real one narrower still."], "values": {"mean_charges_e": {"K": 0.89, "Dy": 2.32, "C": 2.37, "O": -1.32}, "mean_basin_volumes_Å3": {"K": 19.1, "Dy": 13.0, "C": 3.1, "O": 15.2}}, "structure": {"cell": {"a": 8.379, "b": 9.544, "c": 6.902, "beta": 110.15}, "sites": [["K", "4e", 0, 0.1229, 0.25], ["Dy", "4e", 0, 0.5936, 0.25], ["C", "8f", 0.231, 0.3754, 0.2549], ["O", "8f", 0.0846, 0.3828, 0.1048], ["O", "8f", 0.1739, 0.2306, 0.7239], ["O", "8f", 0.232, 0.0215, 0.6185]], "relaxed_in": "r²SCAN", "starting_structure": "a calculated one from the Materials Project"}, "ground_state": {"method": "r²SCAN", "program": "our DFT code", "energy_above_hull_meV_per_atom": 0, "magnetic_order_without_4f_moments": "none"}, "run_times": {"this_property": ["Our DFT code, r²SCAN single point with Bader charges (20 atoms, 160 k-points): 12 s on 16 vCPUs (AMD EPYC)."]}}